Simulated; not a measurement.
{"material": "amorphous Zn₀.₉Sc₀.₁O₁.₀₅ on 4H-SiC", "family": "amorphous insulators on GaN and silicon carbide", "design": {"channel": "4H-SiC", "host": "Zn", "guest": "Sc", "share": 0.1, "nitrogen": 0}, "what": "one periodic stack of amorphous Zn₀.₉Sc₀.₁O₁.₀₅ and 4H-SiC(0001), with two interfaces", "formula": "Sc6Zn56C120H24O77Si120", "method": "Quenched from the melt with the learned potential PET-MAD, and partly relaxed in r²SCAN with the channel's inner planes held. The barriers use this stack's line-up, HSE06 edges for the channel, and dielectric-dependent PBE0 edges for the vibrating glass. The channel is two mirrored halves, whose backs are capped with hydrogen and face each other across a gap.", "check_against_measurements": {"summary": "Barriers for holes were compared with 18 photoemission values from three groups, mostly of simple oxides on GaN. A change of insulator within one group's values was 0.63 eV off, against 1.03 eV for predicting no change, but among the metal oxides alone it was hardly better than predicting no change. Barriers for electrons failed the same check (1.6 eV off, no better than no change), and oxynitrides, the interface's own dipole and the other properties are unchecked.", "properties": {"barrier for holes": {"bar": "missed, with an error in a change of 0.63 eV, where 0.5 was allowed and predicting no change gives 1.03", "least_change_taken_as_resolved": "0.65 eV"}}, "failed": {"barrier for electrons": "an error in a change of 1.63 eV, against a bar of 0.50 and 1.60 for predicting no change"}}, "known_limit": "Against 12 measured cases on GaN and SiC, ten of this method's conduction edges were within about 0.8 eV, as often high as low. MgO's was about 3 eV too low, and that of an oxide of Al and Ti 1.5 eV too high. So a change in the barrier for electrons between insulators was no better than predicting none.", "caveats": ["By our own rule, a cell is partly crystallised if its cations' strongest Bragg peak is over half a perfect crystal's. Glassy ones have 0.15 to 0.4 of it, and some lie between.", "The hybrid's gaps of these glasses can miss those of real films by about 2 eV either way. Silica's is 9.9 eV against a measured 8.9 (Afanas'ev and Stesmans, 2000), and MgO's barriers on GaN are 2.3 eV for holes and 0.1 for electrons, against a measured 1.2 and 2.8 (Supardan and colleagues, 2019)."], "quench_ps": 14.1, "partly_crystallised": false, "strongest_bragg_peak_of_the_cations": 0.343, "barriers_ev": {"electrons": -1.416, "holes": 1.433}, "r2scan_gap_at_one_k_point_ev": 1.667, "largest_force_left_ev_angstrom": 0.077, "structure_from_learned_potential": {"lattice_angstrom": [[9.228, 5.328, 0.0], [-9.228, 5.328, 0.0], [0.0, 0.0, 48.377]], "sites_fractional": [["Si", 0.9986, 0.5036, 0.5666], ["Si", 0.1632, 0.8371, 0.5671], ["Si", 0.9982, 0.0033, 0.5671], ["Si", 0.1634, 0.3352, 0.5657], ["Si", 0.331, 0.6716, 0.5659], ["Si", 0.3306, 0.1692, 0.567], ["Si", 0.5007, 0.5029, 0.5654], ["Si", 0.6652, 0.837, 0.5663], ["Si", 0.4984, 0.0034, 0.5663], ["Si", 0.6663, 0.3362, 0.5666], ["Si", 0.8305, 0.669, 0.5662], ["Si", 0.8322, 0.1703, 0.5665], ["C", 0.1642, 0.6705, 0.5537], ["C", 0.3308, 0.0026, 0.5539], ["C", 0.1647, 0.1689, 0.5536], ["C", 0.3319, 0.5028, 0.5537], ["C", 0.4985, 0.8364, 0.5533], ["C", 0.4985, 0.3346, 0.5536], ["C", 0.6655, 0.67, 0.5531], ["C", 0.8326, 0.0034, 0.5537], ["C", 0.6658, 0.1694, 0.5535], ["C", 0.8323, 0.5028, 0.5535], ["C", 0.9975, 0.8364, 0.5538], ["C", 0.9984, 0.3367, 0.5533], ["Si", 0.1661, 0.6674, 0.5146], ["Si", 0.3327, 0.0004, 0.5147], ["Si", 0.1662, 0.1667, 0.5145], ["Si", 0.333, 0.5004, 0.5144], ["Si", 0.4998, 0.8339, 0.5144], ["Si", 0.4997, 0.3331, 0.5145], ["Si", 0.6666, 0.6673, 0.5143], ["Si", 0.8333, 0.0006, 0.5146], ["Si", 0.6665, 0.1671, 0.5145], ["Si", 0.8332, 0.5004, 0.5145], ["Si", 0.9996, 0.8339, 0.5146], ["Si", 0.9995, 0.3338, 0.5144], ["C", 0.1667, 0.5, 0.5015], ["C", 0.3333, 0.8333, 0.5015], ["C", 0.1667, 1.0, 0.5015], ["C", 0.3333, 0.3333, 0.5015], ["C", 0.5, 0.6667, 0.5015], ["C", 0.5, 0.1667, 0.5015], ["C", 0.6667, 0.5, 0.5015], ["C", 0.8333, 0.8333, 0.5015], ["C", 0.6667, 1.0, 0.5015], ["C", 0.8333, 0.3333, 0.5015], ["C", 0.0, 0.6667, 0.5015], ["C", 0.0, 0.1667, 0.5015], ["Si", 0.1667, 0.5, 0.4624], ["Si", 0.3333, 0.8333, 0.4624], ["Si", 0.1667, 1.0, 0.4624], ["Si", 0.3333, 0.3333, 0.4624], ["Si", 0.5, 0.6667, 0.4624], ["Si", 0.5, 0.1667, 0.4624], ["Si", 0.6667, 0.5, 0.4624], ["Si", 0.8333, 0.8333, 0.4624], ["Si", 0.6667, 1.0, 0.4624], ["Si", 0.8333, 0.3333, 0.4624], ["Si", 0.0, 0.6667, 0.4624], ["Si", 0.0, 0.1667, 0.4624], ["C", 0.1667, 0.6667, 0.4493], ["C", 0.3333, 0.0, 0.4493], ["C", 0.1667, 0.1667, 0.4493], ["C", 0.3333, 0.5, 0.4493], ["C", 0.5, 0.8333, 0.4493], ["C", 0.5, 0.3333, 0.4493], ["C", 0.6667, 0.6667, 0.4493], ["C", 0.8333, 0.0, 0.4493], ["C", 0.6667, 0.1667, 0.4493], ["C", 0.8333, 0.5, 0.4493], ["C", 0.0, 0.8333, 0.4493], ["C", 0.0, 0.3333, 0.4493], ["Si", 0.1667, 0.6667, 0.4103], ["Si", 0.3333, 0.0, 0.4103], ["Si", 0.1667, 0.1667, 0.4103], ["Si", 0.3333, 0.5, 0.4103], ["Si", 0.5, 0.8333, 0.4103], ["Si", 0.5, 0.3333, 0.4103], ["Si", 0.6667, 0.6667, 0.4103], ["Si", 0.8333, 0.0, 0.4103], ["Si", 0.6667, 0.1667, 0.4103], ["Si", 0.8333, 0.5, 0.4103], ["Si", 0.0, 0.8333, 0.4103], ["Si", 0.0, 0.3333, 0.4103], ["C", 1.0, 0.5, 0.3974], ["C", 0.1667, 0.8333, 0.3974], ["C", 0.0, 0.0, 0.3974], ["C", 0.1667, 0.3333, 0.3974], ["C", 0.3333, 0.6667, 0.3974], ["C", 0.3333, 0.1667, 0.3974], ["C", 0.5, 0.5, 0.3974], ["C", 0.6667, 0.8333, 0.3974], ["C", 0.5, 1.0, 0.3974], ["C", 0.6667, 0.3333, 0.3974], ["C", 0.8333, 0.6667, 0.3974], ["C", 0.8333, 0.1667, 0.3974], ["Si", 1.0, 0.5, 0.3583], ["Si", 0.1667, 0.8333, 0.3583], ["Si", 0.0, 0.0, 0.3583], ["Si", 0.1667, 0.3333, 0.3583], ["Si", 0.3333, 0.6667, 0.3583], ["Si", 0.3333, 0.1667, 0.3583], ["Si", 0.5, 0.5, 0.3583], ["Si", 0.6667, 0.8333, 0.3583], ["Si", 0.5, 1.0, 0.3583], ["Si", 0.6667, 0.3333, 0.3583], ["Si", 0.8333, 0.6667, 0.3583], ["Si", 0.8333, 0.1667, 0.3583], ["C", 0.1667, 0.6667, 0.3452], ["C", 0.3333, 0.0, 0.3452], ["C", 0.1667, 0.1667, 0.3452], ["C", 0.3333, 0.5, 0.3452], ["C", 0.5, 0.8333, 0.3452], ["C", 0.5, 0.3333, 0.3452], ["C", 0.6667, 0.6667, 0.3452], ["C", 0.8333, 0.0, 0.3452], ["C", 0.6667, 0.1667, 0.3452], ["C", 0.8333, 0.5, 0.3452], ["C", 0.0, 0.8333, 0.3452], ["C", 0.0, 0.3333, 0.3452], ["H", 0.1667, 0.6667, 0.3231], ["H", 0.3333, 0.0, 0.3231], ["H", 0.1667, 0.1667, 0.3231], ["H", 0.3333, 0.5, 0.3231], ["H", 0.5, 0.8333, 0.3231], ["H", 0.5, 0.3333, 0.3231], ["H", 0.6667, 0.6667, 0.3231], ["H", 0.8333, 0.0, 0.3231], ["H", 0.6667, 0.1667, 0.3231], ["H", 0.8333, 0.5, 0.3231], ["H", 0.0, 0.8333, 0.3231], ["H", 0.0, 0.3333, 0.3231], ["Si", 0.9989, 0.5013, 0.0001], ["Si", 0.1686, 0.8384, 0.9997], ["Si", 0.0021, 0.0011, 0.9999], ["Si", 0.1657, 0.3347, 0.9999], ["Si", 0.3323, 0.6688, 0.0001], ["Si", 0.338, 0.171, 0.9995], ["Si", 0.5003, 0.5034, 0.9994], ["Si", 0.6681, 0.8314, 0.0003], ["Si", 0.5004, 0.0019, 0.9996], ["Si", 0.6707, 0.3343, 0.0001], ["Si", 0.835, 0.6665, 0.9985], ["Si", 0.8303, 0.1631, 0.9999], ["C", 0.1662, 0.669, 0.0127], ["C", 0.3351, 0.0037, 0.0127], ["C", 0.1696, 0.169, 0.0125], ["C", 0.3328, 0.5016, 0.0127], ["C", 0.5009, 0.8345, 0.0127], ["C", 0.5024, 0.3365, 0.0124], ["C", 0.668, 0.6661, 0.0128], ["C", 0.8341, 0.9993, 0.0129], ["C", 0.6667, 0.166, 0.0132], ["C", 0.8347, 0.5018, 0.0131], ["C", 0.0005, 0.834, 0.0127], ["C", 0.998, 0.3329, 0.0125], ["Si", 0.1664, 0.6671, 0.0519], ["Si", 0.3337, 0.0008, 0.0519], ["Si", 0.1673, 0.167, 0.0518], ["Si", 0.3333, 0.5003, 0.0519], ["Si", 0.5002, 0.8336, 0.0519], ["Si", 0.5003, 0.334, 0.0517], ["Si", 0.6671, 0.6664, 0.0518], ["Si", 0.8334, 0.9997, 0.052], ["Si", 0.6666, 0.1664, 0.052], ["Si", 0.8336, 0.5006, 0.0519], ["Si", 0.9998, 0.8332, 0.0517], ["Si", 0.9994, 0.3332, 0.0518], ["C", 0.1667, 0.5, 0.0649], ["C", 0.3333, 0.8333, 0.0649], ["C", 0.1667, 1.0, 0.0649], ["C", 0.3333, 0.3333, 0.0649], ["C", 0.5, 0.6667, 0.0649], ["C", 0.5, 0.1667, 0.0649], ["C", 0.6667, 0.5, 0.0649], ["C", 0.8333, 0.8333, 0.0649], ["C", 0.6667, 1.0, 0.0649], ["C", 0.8333, 0.3333, 0.0649], ["C", 0.0, 0.6667, 0.0649], ["C", 0.0, 0.1667, 0.0649], ["Si", 0.1667, 0.5, 0.1041], ["Si", 0.3333, 0.8333, 0.1041], ["Si", 0.1667, 1.0, 0.1041], ["Si", 0.3333, 0.3333, 0.1041], ["Si", 0.5, 0.6667, 0.1041], ["Si", 0.5, 0.1667, 0.1041], ["Si", 0.6667, 0.5, 0.1041], ["Si", 0.8333, 0.8333, 0.1041], ["Si", 0.6667, 1.0, 0.1041], ["Si", 0.8333, 0.3333, 0.1041], ["Si", 0.0, 0.6667, 0.1041], ["Si", 0.0, 0.1667, 0.1041], ["C", 0.1667, 0.6667, 0.1171], ["C", 0.3333, 0.0, 0.1171], ["C", 0.1667, 0.1667, 0.1171], ["C", 0.3333, 0.5, 0.1171], ["C", 0.5, 0.8333, 0.1171], ["C", 0.5, 0.3333, 0.1171], ["C", 0.6667, 0.6667, 0.1171], ["C", 0.8333, 0.0, 0.1171], ["C", 0.6667, 0.1667, 0.1171], ["C", 0.8333, 0.5, 0.1171], ["C", 0.0, 0.8333, 0.1171], ["C", 0.0, 0.3333, 0.1171], ["Si", 0.1667, 0.6667, 0.1561], ["Si", 0.3333, 0.0, 0.1561], ["Si", 0.1667, 0.1667, 0.1561], ["Si", 0.3333, 0.5, 0.1561], ["Si", 0.5, 0.8333, 0.1561], ["Si", 0.5, 0.3333, 0.1561], ["Si", 0.6667, 0.6667, 0.1561], ["Si", 0.8333, 0.0, 0.1561], ["Si", 0.6667, 0.1667, 0.1561], ["Si", 0.8333, 0.5, 0.1561], ["Si", 0.0, 0.8333, 0.1561], ["Si", 0.0, 0.3333, 0.1561], ["C", 1.0, 0.5, 0.169], ["C", 0.1667, 0.8333, 0.169], ["C", 0.0, 0.0, 0.169], ["C", 0.1667, 0.3333, 0.169], ["C", 0.3333, 0.6667, 0.169], ["C", 0.3333, 0.1667, 0.169], ["C", 0.5, 0.5, 0.169], ["C", 0.6667, 0.8333, 0.169], ["C", 0.5, 1.0, 0.169], ["C", 0.6667, 0.3333, 0.169], ["C", 0.8333, 0.6667, 0.169], ["C", 0.8333, 0.1667, 0.169], ["Si", 1.0, 0.5, 0.2082], ["Si", 0.1667, 0.8333, 0.2082], ["Si", 0.0, 0.0, 0.2082], ["Si", 0.1667, 0.3333, 0.2082], ["Si", 0.3333, 0.6667, 0.2082], ["Si", 0.3333, 0.1667, 0.2082], ["Si", 0.5, 0.5, 0.2082], ["Si", 0.6667, 0.8333, 0.2082], ["Si", 0.5, 1.0, 0.2082], ["Si", 0.6667, 0.3333, 0.2082], ["Si", 0.8333, 0.6667, 0.2082], ["Si", 0.8333, 0.1667, 0.2082], ["C", 0.1667, 0.6667, 0.2212], ["C", 0.3333, 0.0, 0.2212], ["C", 0.1667, 0.1667, 0.2212], ["C", 0.3333, 0.5, 0.2212], ["C", 0.5, 0.8333, 0.2212], ["C", 0.5, 0.3333, 0.2212], ["C", 0.6667, 0.6667, 0.2212], ["C", 0.8333, 0.0, 0.2212], ["C", 0.6667, 0.1667, 0.2212], ["C", 0.8333, 0.5, 0.2212], ["C", 0.0, 0.8333, 0.2212], ["C", 0.0, 0.3333, 0.2212], ["H", 0.1667, 0.6667, 0.2433], ["H", 0.3333, 0.0, 0.2433], ["H", 0.1667, 0.1667, 0.2433], ["H", 0.3333, 0.5, 0.2433], ["H", 0.5, 0.8333, 0.2433], ["H", 0.5, 0.3333, 0.2433], ["H", 0.6667, 0.6667, 0.2433], ["H", 0.8333, 0.0, 0.2433], ["H", 0.6667, 0.1667, 0.2433], ["H", 0.8333, 0.5, 0.2433], ["H", 0.0, 0.8333, 0.2433], ["H", 0.0, 0.3333, 0.2433], ["Zn", 0.3451, 0.0035, 0.9436], ["Zn", 0.5808, 0.0235, 0.7762], ["O", 0.9339, 0.3682, 0.9149], ["Zn", 0.1597, 0.1781, 0.626], ["O", 0.2177, 0.0839, 0.7685], ["O", 0.9807, 0.6658, 0.6503], ["Sc", 0.8056, 0.6727, 0.6776], ["Zn", 0.6226, 0.3291, 0.6748], ["O", 0.4383, 0.3224, 0.8717], ["O", 0.4953, 0.5087, 0.9653], ["O", 0.7418, 0.0985, 0.801], ["O", 0.7761, 0.7368, 0.7568], ["O", 0.1588, 0.5185, 0.6501], ["Zn", 0.1484, 0.5012, 0.9009], ["Zn", 0.0585, 0.5732, 0.7723], ["Zn", 0.1599, 0.6791, 0.9474], ["Zn", 0.3197, 0.8835, 0.6834], ["Zn", 0.2258, 0.8257, 0.8847], ["O", 0.9992, 0.5018, 0.9657], ["O", 0.0119, 0.4972, 0.8103], ["O", 0.3353, 0.9412, 0.7211], ["Zn", 0.498, 0.4711, 0.7187], ["Zn", 0.0801, 0.0955, 0.7908], ["O", 0.6829, 0.2226, 0.7009], ["O", 0.6764, 0.3357, 0.9668], ["O", 0.3308, 0.374, 0.6468], ["O", 0.1302, 0.0969, 0.8587], ["O", 0.1097, 0.4061, 0.8649], ["O", 0.878, 0.3885, 0.7619], ["Zn", 0.3521, 0.3971, 0.894], ["O", 0.5483, 0.18, 0.7616], ["O", 0.1418, 0.671, 0.909], ["Zn", 0.6937, 0.3829, 0.7711], ["O", 0.0726, 0.2547, 0.8044], ["Zn", 0.986, 0.5146, 0.6747], ["O", 0.6785, 0.8306, 0.8517], ["Sc", 0.9996, 0.3408, 0.6273], ["O", 0.3241, 0.1726, 0.601], ["O", 0.9905, 0.3698, 0.7014], ["O", 0.3471, 0.1789, 0.9645], ["Zn", 0.501, 0.7141, 0.8358], ["O", 0.9745, 0.1658, 0.651], ["Zn", 0.1608, 0.6849, 0.6275], ["O", 0.1593, 0.3372, 0.6001], ["Zn", 0.646, 0.1685, 0.6253], ["O", 0.5655, 0.8575, 0.7506], ["O", 0.0487, 0.7465, 0.7636], ["Zn", 0.8856, 0.3004, 0.8767], ["Zn", 0.1572, 0.5482, 0.8376], ["O", 0.332, 0.7195, 0.8443], ["Zn", 0.9005, 0.7503, 0.7886], ["O", 0.1717, 0.0606, 0.6573], ["O", 0.4977, 0.006, 0.6], ["O", 0.008, 0.0037, 0.9661], ["Zn", 0.8361, 0.3761, 0.7234], ["O", 0.8803, 0.124, 0.8647], ["Zn", 0.8347, 0.4801, 0.8269], ["Zn", 0.1676, 0.1677, 0.9475], ["Zn", 0.6944, 0.8691, 0.8896], ["Zn", 0.8581, 0.8315, 0.9453], ["O", 0.8356, 0.8348, 0.6479], ["O", 0.2324, 0.6068, 0.7506], ["Zn", 0.9875, 0.8288, 0.6235], ["O", 0.5047, 0.5063, 0.5995], ["O", 0.8246, 0.6676, 0.6002], ["Zn", 0.2897, 0.131, 0.8839], ["Zn", 0.4861, 0.848, 0.6245], ["O", 0.7783, 0.38, 0.8595], ["Zn", 0.2404, 0.9195, 0.7597], ["Zn", 0.1602, 0.4527, 0.7239], ["Zn", 0.6139, 0.6009, 0.7817], ["Zn", 0.9899, 0.3155, 0.9477], ["O", 0.1554, 0.8394, 0.6012], ["O", 0.5663, 0.8535, 0.918], ["Sc", 0.4747, 0.6688, 0.9405], ["O", 0.9989, 0.0065, 0.6014], ["Zn", 0.3883, 0.7867, 0.7295], ["Zn", 0.0814, 0.2375, 0.8439], ["Zn", 0.3385, 0.5128, 0.6173], ["Zn", 0.6606, 0.6762, 0.6247], ["Zn", 0.5337, 0.3667, 0.9474], ["Zn", 0.5021, 0.1425, 0.7218], ["Zn", 0.9781, 0.9937, 0.6748], ["O", 0.1811, 0.8484, 0.9658], ["O", 0.3017, 0.4237, 0.7057], ["O", 0.3207, 0.8605, 0.6459], ["O", 0.3276, 0.6715, 0.9661], ["Zn", 0.82, 0.001, 0.6247], ["O", 0.6638, 0.0155, 0.6481], ["Zn", 0.6596, 0.994, 0.9466], ["O", 0.325, 0.0035, 0.9048], ["O", 0.8233, 0.1541, 0.9658], ["O", 0.1831, 0.2098, 0.9098], ["Zn", 0.9132, 0.2832, 0.7942], ["O", 0.1557, 0.3277, 0.966], ["O", 0.6674, 0.8248, 0.9663], ["Sc", 0.8143, 0.1696, 0.6785], ["O", 0.3947, 0.7434, 0.6915], ["Zn", 0.2871, 0.8422, 0.8219], ["Zn", 0.5979, 0.844, 0.6749], ["O", 0.941, 0.918, 0.8089], ["O", 0.8363, 0.3399, 0.6496], ["O", 0.1537, 0.8299, 0.8481], ["Zn", 0.8237, 0.5036, 0.6246], ["O", 0.9985, 0.5033, 0.6008], ["O", 0.3637, 0.8782, 0.7861], ["O", 0.8395, 0.6663, 0.9648], ["O", 0.8646, 0.9027, 0.9095], ["Zn", 0.3993, 0.7111, 0.778], ["O", 0.6664, 0.4456, 0.9174], ["Zn", 0.929, 0.7194, 0.7317], ["Zn", 0.308, 0.2355, 0.6774], ["O", 0.3419, 0.5404, 0.912], ["O", 0.6699, 0.5055, 0.6508], ["Zn", 0.7741, 0.0085, 0.8317], ["O", 0.6249, 0.6594, 0.7009], ["O", 0.7566, 0.5426, 0.7986], ["O", 0.8372, 0.177, 0.6005], ["O", 0.4623, 0.2844, 0.7026], ["O", 0.7649, 0.9857, 0.698], ["O", 0.8629, 0.5561, 0.705], ["Zn", 0.4942, 0.3505, 0.6257], ["Sc", 0.3387, 0.5484, 0.6721], ["Sc", 0.723, 0.8312, 0.727], ["O", 0.6682, 0.3399, 0.6004], ["Zn", 0.9995, 0.0752, 0.8916], ["Zn", 0.6317, 0.3802, 0.8808], ["O", 0.92, 0.8507, 0.7048], ["O", 0.4999, 0.0042, 0.9657], ["O", 0.4962, 0.192, 0.6464], ["Zn", 0.3933, 0.245, 0.7644], ["O", 0.6649, 0.8399, 0.6001], ["O", 0.327, 0.6739, 0.6], ["Zn", 0.829, 0.4605, 0.9379], ["Zn", 0.3247, 0.0263, 0.6285], ["Zn", 0.0483, 0.9199, 0.8397], ["O", 0.5008, 0.6865, 0.6451], ["O", 0.5356, 0.4331, 0.7567], ["O", 0.4766, 0.6266, 0.8007]]}, "structure_after_r2scan": {"lattice_angstrom": [[9.228, 5.328, 0.0], [-9.228, 5.328, 0.0], [0.0, 0.0, 48.377]], "sites_fractional": [["Si", 0.0001, 0.499, 0.5665], ["Si", 0.1654, 0.8329, 0.567], ["Si", 0.9993, 0.9986, 0.5669], ["Si", 0.1657, 0.3311, 0.5656], ["Si", 0.3325, 0.6665, 0.5662], ["Si", 0.332, 0.165, 0.5668], ["Si", 0.5026, 0.4986, 0.5653], ["Si", 0.6663, 0.8326, 0.5662], ["Si", 0.4996, 0.9988, 0.5663], ["Si", 0.667, 0.3315, 0.5665], ["Si", 0.8326, 0.6649, 0.5663], ["Si", 0.8328, 0.1658, 0.5663], ["C", 0.166, 0.6665, 0.5538], ["C", 0.3325, 0.9989, 0.5539], ["C", 0.1658, 0.1649, 0.5536], ["C", 0.3338, 0.4992, 0.5536], ["C", 0.4995, 0.8323, 0.5534], ["C", 0.4998, 0.3308, 0.5535], ["C", 0.6673, 0.6665, 0.5532], ["C", 0.8334, 0.9994, 0.5537], ["C", 0.6664, 0.1654, 0.5535], ["C", 0.8335, 0.4988, 0.5536], ["C", 0.9993, 0.8324, 0.5538], ["C", 0.9998, 0.3327, 0.5534], ["Si", 0.1664, 0.6668, 0.5146], ["Si", 0.333, 0.9997, 0.5147], ["Si", 0.1663, 0.1661, 0.5145], ["Si", 0.3334, 0.4999, 0.5144], ["Si", 0.4998, 0.8331, 0.5145], ["Si", 0.4999, 0.3325, 0.5145], ["Si", 0.6669, 0.6668, 0.5143], ["Si", 0.8334, 0.9999, 0.5146], ["Si", 0.6666, 0.1664, 0.5145], ["Si", 0.8334, 0.4997, 0.5146], ["Si", 0.9999, 0.8332, 0.5147], ["Si", 0.9997, 0.3332, 0.5144], ["C", 0.1667, 0.5, 0.5015], ["C", 0.3333, 0.8333, 0.5015], ["C", 0.1667, 1.0, 0.5015], ["C", 0.3333, 0.3333, 0.5015], ["C", 0.5, 0.6667, 0.5015], ["C", 0.5, 0.1667, 0.5015], ["C", 0.6667, 0.5, 0.5015], ["C", 0.8333, 0.8333, 0.5015], ["C", 0.6667, 1.0, 0.5015], ["C", 0.8333, 0.3333, 0.5015], ["C", 0.0, 0.6667, 0.5015], ["C", 0.0, 0.1667, 0.5015], ["Si", 0.1667, 0.5, 0.4624], ["Si", 0.3333, 0.8333, 0.4624], ["Si", 0.1667, 1.0, 0.4624], ["Si", 0.3333, 0.3333, 0.4624], ["Si", 0.5, 0.6667, 0.4624], ["Si", 0.5, 0.1667, 0.4624], ["Si", 0.6667, 0.5, 0.4624], ["Si", 0.8333, 0.8333, 0.4624], ["Si", 0.6667, 1.0, 0.4624], ["Si", 0.8333, 0.3333, 0.4624], ["Si", 0.0, 0.6667, 0.4624], ["Si", 0.0, 0.1667, 0.4624], ["C", 0.1667, 0.6667, 0.4493], ["C", 0.3333, 0.0, 0.4493], ["C", 0.1667, 0.1667, 0.4493], ["C", 0.3333, 0.5, 0.4493], ["C", 0.5, 0.8333, 0.4493], ["C", 0.5, 0.3333, 0.4493], ["C", 0.6667, 0.6667, 0.4493], ["C", 0.8333, 0.0, 0.4493], ["C", 0.6667, 0.1667, 0.4493], ["C", 0.8333, 0.5, 0.4493], ["C", 0.0, 0.8333, 0.4493], ["C", 0.0, 0.3333, 0.4493], ["Si", 0.1667, 0.6667, 0.4103], ["Si", 0.3333, 0.0, 0.4103], ["Si", 0.1667, 0.1667, 0.4103], ["Si", 0.3333, 0.5, 0.4103], ["Si", 0.5, 0.8333, 0.4103], ["Si", 0.5, 0.3333, 0.4103], ["Si", 0.6667, 0.6667, 0.4103], ["Si", 0.8333, 0.0, 0.4103], ["Si", 0.6667, 0.1667, 0.4103], ["Si", 0.8333, 0.5, 0.4103], ["Si", 0.0, 0.8333, 0.4103], ["Si", 0.0, 0.3333, 0.4103], ["C", 1.0, 0.5, 0.3974], ["C", 0.1667, 0.8333, 0.3974], ["C", 0.0, 0.0, 0.3974], ["C", 0.1667, 0.3333, 0.3974], ["C", 0.3333, 0.6667, 0.3974], ["C", 0.3333, 0.1667, 0.3974], ["C", 0.5, 0.5, 0.3974], ["C", 0.6667, 0.8333, 0.3974], ["C", 0.5, 1.0, 0.3974], ["C", 0.6667, 0.3333, 0.3974], ["C", 0.8333, 0.6667, 0.3974], ["C", 0.8333, 0.1667, 0.3974], ["Si", 1.0, 0.5, 0.3583], ["Si", 0.1667, 0.8333, 0.3583], ["Si", 0.0, 0.0, 0.3583], ["Si", 0.1667, 0.3333, 0.3583], ["Si", 0.3333, 0.6667, 0.3583], ["Si", 0.3333, 0.1667, 0.3583], ["Si", 0.5, 0.5, 0.3583], ["Si", 0.6667, 0.8333, 0.3583], ["Si", 0.5, 1.0, 0.3583], ["Si", 0.6667, 0.3333, 0.3583], ["Si", 0.8333, 0.6667, 0.3583], ["Si", 0.8333, 0.1667, 0.3583], ["C", 0.1667, 0.6667, 0.3452], ["C", 0.3333, 0.0, 0.3452], ["C", 0.1667, 0.1667, 0.3452], ["C", 0.3333, 0.5, 0.3452], ["C", 0.5, 0.8333, 0.3452], ["C", 0.5, 0.3333, 0.3452], ["C", 0.6667, 0.6667, 0.3452], ["C", 0.8333, 0.0, 0.3452], ["C", 0.6667, 0.1667, 0.3452], ["C", 0.8333, 0.5, 0.3452], ["C", 0.0, 0.8333, 0.3452], ["C", 0.0, 0.3333, 0.3452], ["H", 0.1667, 0.6667, 0.3231], ["H", 0.3333, 0.0, 0.3231], ["H", 0.1667, 0.1667, 0.3231], ["H", 0.3333, 0.5, 0.3231], ["H", 0.5, 0.8333, 0.3231], ["H", 0.5, 0.3333, 0.3231], ["H", 0.6667, 0.6667, 0.3231], ["H", 0.8333, 0.0, 0.3231], ["H", 0.6667, 0.1667, 0.3231], ["H", 0.8333, 0.5, 0.3231], ["H", 0.0, 0.8333, 0.3231], ["H", 0.0, 0.3333, 0.3231], ["Si", 0.9974, 0.5009, 0.0002], ["Si", 0.1675, 0.8364, 0.9997], ["Si", 0.0018, 0.0017, 0.0001], ["Si", 0.165, 0.3347, 1.0], ["Si", 0.3323, 0.6674, 0.0002], ["Si", 0.3363, 0.1706, 0.0001], ["Si", 0.4997, 0.5022, 0.9998], ["Si", 0.6674, 0.8312, 0.0005], ["Si", 0.5001, 0.0009, 0.0004], ["Si", 0.6669, 0.3326, 0.0008], ["Si", 0.8341, 0.6672, 0.9998], ["Si", 0.8291, 0.1629, 0.0], ["C", 0.1655, 0.6676, 0.0126], ["C", 0.3336, 0.0024, 0.0128], ["C", 0.1684, 0.169, 0.0127], ["C", 0.3324, 0.5008, 0.0128], ["C", 0.5004, 0.8334, 0.0129], ["C", 0.5006, 0.3357, 0.013], ["C", 0.6671, 0.6659, 0.0131], ["C", 0.8336, 0.9993, 0.013], ["C", 0.666, 0.1659, 0.0136], ["C", 0.8332, 0.501, 0.0132], ["C", 0.0004, 0.8343, 0.0128], ["C", 0.9972, 0.3331, 0.0124], ["Si", 0.1662, 0.6667, 0.0519], ["Si", 0.3333, 0.0005, 0.0519], ["Si", 0.1671, 0.167, 0.0519], ["Si", 0.3332, 0.5, 0.0519], ["Si", 0.5002, 0.8332, 0.0519], ["Si", 0.4999, 0.3338, 0.052], ["Si", 0.6668, 0.6663, 0.052], ["Si", 0.8332, 0.9997, 0.052], ["Si", 0.6666, 0.1663, 0.0522], ["Si", 0.8334, 0.5003, 0.0521], ["Si", 1.0, 0.8333, 0.0518], ["Si", 0.9992, 0.3332, 0.0518], ["C", 0.1667, 0.5, 0.0649], ["C", 0.3333, 0.8333, 0.0649], ["C", 0.1667, 1.0, 0.0649], ["C", 0.3333, 0.3333, 0.0649], ["C", 0.5, 0.6667, 0.0649], ["C", 0.5, 0.1667, 0.0649], ["C", 0.6667, 0.5, 0.0649], ["C", 0.8333, 0.8333, 0.0649], ["C", 0.6667, 1.0, 0.0649], ["C", 0.8333, 0.3333, 0.0649], ["C", 0.0, 0.6667, 0.0649], ["C", 0.0, 0.1667, 0.0649], ["Si", 0.1667, 0.5, 0.1041], ["Si", 0.3333, 0.8333, 0.1041], ["Si", 0.1667, 1.0, 0.1041], ["Si", 0.3333, 0.3333, 0.1041], ["Si", 0.5, 0.6667, 0.1041], ["Si", 0.5, 0.1667, 0.1041], ["Si", 0.6667, 0.5, 0.1041], ["Si", 0.8333, 0.8333, 0.1041], ["Si", 0.6667, 1.0, 0.1041], ["Si", 0.8333, 0.3333, 0.1041], ["Si", 0.0, 0.6667, 0.1041], ["Si", 0.0, 0.1667, 0.1041], ["C", 0.1667, 0.6667, 0.1171], ["C", 0.3333, 0.0, 0.1171], ["C", 0.1667, 0.1667, 0.1171], ["C", 0.3333, 0.5, 0.1171], ["C", 0.5, 0.8333, 0.1171], ["C", 0.5, 0.3333, 0.1171], ["C", 0.6667, 0.6667, 0.1171], ["C", 0.8333, 0.0, 0.1171], ["C", 0.6667, 0.1667, 0.1171], ["C", 0.8333, 0.5, 0.1171], ["C", 0.0, 0.8333, 0.1171], ["C", 0.0, 0.3333, 0.1171], ["Si", 0.1667, 0.6667, 0.1561], ["Si", 0.3333, 0.0, 0.1561], ["Si", 0.1667, 0.1667, 0.1561], ["Si", 0.3333, 0.5, 0.1561], ["Si", 0.5, 0.8333, 0.1561], ["Si", 0.5, 0.3333, 0.1561], ["Si", 0.6667, 0.6667, 0.1561], ["Si", 0.8333, 0.0, 0.1561], ["Si", 0.6667, 0.1667, 0.1561], ["Si", 0.8333, 0.5, 0.1561], ["Si", 0.0, 0.8333, 0.1561], ["Si", 0.0, 0.3333, 0.1561], ["C", 1.0, 0.5, 0.169], ["C", 0.1667, 0.8333, 0.169], ["C", 0.0, 0.0, 0.169], ["C", 0.1667, 0.3333, 0.169], ["C", 0.3333, 0.6667, 0.169], ["C", 0.3333, 0.1667, 0.169], ["C", 0.5, 0.5, 0.169], ["C", 0.6667, 0.8333, 0.169], ["C", 0.5, 1.0, 0.169], ["C", 0.6667, 0.3333, 0.169], ["C", 0.8333, 0.6667, 0.169], ["C", 0.8333, 0.1667, 0.169], ["Si", 1.0, 0.5, 0.2082], ["Si", 0.1667, 0.8333, 0.2082], ["Si", 0.0, 0.0, 0.2082], ["Si", 0.1667, 0.3333, 0.2082], ["Si", 0.3333, 0.6667, 0.2082], ["Si", 0.3333, 0.1667, 0.2082], ["Si", 0.5, 0.5, 0.2082], ["Si", 0.6667, 0.8333, 0.2082], ["Si", 0.5, 1.0, 0.2082], ["Si", 0.6667, 0.3333, 0.2082], ["Si", 0.8333, 0.6667, 0.2082], ["Si", 0.8333, 0.1667, 0.2082], ["C", 0.1667, 0.6667, 0.2212], ["C", 0.3333, 0.0, 0.2212], ["C", 0.1667, 0.1667, 0.2212], ["C", 0.3333, 0.5, 0.2212], ["C", 0.5, 0.8333, 0.2212], ["C", 0.5, 0.3333, 0.2212], ["C", 0.6667, 0.6667, 0.2212], ["C", 0.8333, 0.0, 0.2212], ["C", 0.6667, 0.1667, 0.2212], ["C", 0.8333, 0.5, 0.2212], ["C", 0.0, 0.8333, 0.2212], ["C", 0.0, 0.3333, 0.2212], ["H", 0.1667, 0.6667, 0.2433], ["H", 0.3333, 0.0, 0.2433], ["H", 0.1667, 0.1667, 0.2433], ["H", 0.3333, 0.5, 0.2433], ["H", 0.5, 0.8333, 0.2433], ["H", 0.5, 0.3333, 0.2433], ["H", 0.6667, 0.6667, 0.2433], ["H", 0.8333, 0.0, 0.2433], ["H", 0.6667, 0.1667, 0.2433], ["H", 0.8333, 0.5, 0.2433], ["H", 0.0, 0.8333, 0.2433], ["H", 0.0, 0.3333, 0.2433], ["Zn", 0.3446, 0.0058, 0.9463], ["Zn", 0.5999, 0.9895, 0.7729], ["O", 0.97, 0.3553, 0.9116], ["Zn", 0.1648, 0.1668, 0.6258], ["O", 0.24, 0.0583, 0.7674], ["O", 0.9897, 0.6487, 0.6494], ["Sc", 0.8211, 0.6497, 0.6766], ["Zn", 0.6402, 0.3054, 0.6737], ["O", 0.4485, 0.3162, 0.8702], ["O", 0.4967, 0.5072, 0.9657], ["O", 0.7428, 0.0793, 0.802], ["O", 0.8111, 0.7191, 0.7559], ["O", 0.1659, 0.5018, 0.6502], ["Zn", 0.1652, 0.4929, 0.8999], ["Zn", 0.0703, 0.538, 0.7723], ["Zn", 0.1639, 0.6741, 0.9471], ["Zn", 0.34, 0.8509, 0.6834], ["Zn", 0.2886, 0.8418, 0.8903], ["O", 0.9928, 0.502, 0.9652], ["O", 0.0145, 0.4544, 0.8106], ["O", 0.3545, 0.9086, 0.721], ["Zn", 0.5143, 0.4429, 0.716], ["Zn", 0.1028, 0.0604, 0.7914], ["O", 0.6972, 0.1965, 0.7], ["O", 0.6679, 0.3336, 0.9674], ["O", 0.3368, 0.351, 0.6469], ["O", 0.1339, 0.0637, 0.8611], ["O", 0.1749, 0.3892, 0.8644], ["O", 0.8987, 0.3529, 0.7602], ["Zn", 0.3385, 0.3866, 0.8876], ["O", 0.5683, 0.1498, 0.7598], ["O", 0.1698, 0.6705, 0.9084], ["Zn", 0.7129, 0.3479, 0.7693], ["O", 0.0761, 0.2099, 0.8046], ["Zn", 0.0014, 0.4956, 0.6743], ["O", 0.6628, 0.8195, 0.8531], ["Sc", 0.0044, 0.3298, 0.6262], ["O", 0.3279, 0.1643, 0.6009], ["O", 0.0074, 0.3408, 0.7007], ["O", 0.3444, 0.1793, 0.9651], ["Zn", 0.5325, 0.6728, 0.8315], ["O", 0.9843, 0.1556, 0.6485], ["Zn", 0.1675, 0.6718, 0.627], ["O", 0.1648, 0.3315, 0.5999], ["Zn", 0.6546, 0.1548, 0.6247], ["O", 0.6022, 0.8415, 0.7482], ["O", 0.0738, 0.714, 0.7617], ["Zn", 0.8781, 0.2742, 0.8782], ["Zn", 0.172, 0.4941, 0.834], ["O", 0.3442, 0.6616, 0.825], ["Zn", 0.9288, 0.7155, 0.7874], ["O", 0.1661, 0.0291, 0.6545], ["O", 0.4994, 0.997, 0.6002], ["O", 0.0088, 0.0055, 0.9663], ["Zn", 0.8529, 0.3482, 0.7219], ["O", 0.8905, 0.113, 0.8647], ["Zn", 0.8361, 0.4389, 0.8265], ["Zn", 0.1674, 0.1734, 0.9475], ["Zn", 0.6883, 0.8548, 0.8911], ["Zn", 0.8543, 0.837, 0.9469], ["O", 0.8377, 0.813, 0.6482], ["O", 0.2495, 0.5723, 0.7524], ["Zn", 0.9988, 0.8238, 0.6241], ["O", 0.509, 0.4982, 0.5994], ["O", 0.8297, 0.6613, 0.6004], ["Zn", 0.3067, 0.1282, 0.8851], ["Zn", 0.4941, 0.8334, 0.6246], ["O", 0.7801, 0.3609, 0.8611], ["Zn", 0.2622, 0.8924, 0.7585], ["Zn", 0.171, 0.4212, 0.7248], ["Zn", 0.6446, 0.5739, 0.7764], ["Zn", 0.9832, 0.3168, 0.9483], ["O", 0.1622, 0.8337, 0.6013], ["O", 0.561, 0.8531, 0.9182], ["Sc", 0.4748, 0.6615, 0.9407], ["O", 0.9994, 0.9977, 0.6012], ["Zn", 0.4133, 0.7533, 0.7313], ["Zn", 0.0873, 0.202, 0.8444], ["Zn", 0.3438, 0.5009, 0.6175], ["Zn", 0.668, 0.6665, 0.6234], ["Zn", 0.5221, 0.3574, 0.9466], ["Zn", 0.5159, 0.1101, 0.7201], ["Zn", 0.9834, 0.9698, 0.6751], ["O", 0.1781, 0.8421, 0.9657], ["O", 0.3238, 0.4141, 0.7072], ["O", 0.3298, 0.8421, 0.6457], ["O", 0.3285, 0.667, 0.9661], ["Zn", 0.8279, 0.9903, 0.6236], ["O", 0.6713, 0.9968, 0.6482], ["Zn", 0.6555, 0.9922, 0.947], ["O", 0.3645, 0.0227, 0.9079], ["O", 0.8207, 0.1536, 0.9659], ["O", 0.1905, 0.198, 0.9094], ["Zn", 0.9249, 0.2474, 0.7926], ["O", 0.154, 0.3295, 0.9661], ["O", 0.6681, 0.824, 0.9664], ["Sc", 0.8312, 0.1486, 0.6775], ["O", 0.4172, 0.7199, 0.6923], ["Zn", 0.3354, 0.8373, 0.8206], ["Zn", 0.6181, 0.8189, 0.6741], ["O", 0.9963, 0.8767, 0.8103], ["O", 0.8405, 0.3204, 0.6499], ["O", 0.257, 0.8655, 0.8518], ["Zn", 0.8309, 0.4942, 0.6236], ["O", 0.0011, 0.4953, 0.6008], ["O", 0.3891, 0.854, 0.7834], ["O", 0.8391, 0.6683, 0.9658], ["O", 0.8593, 0.8865, 0.9096], ["Zn", 0.3874, 0.6549, 0.7834], ["O", 0.6681, 0.4495, 0.9184], ["Zn", 0.957, 0.6956, 0.73], ["Zn", 0.3332, 0.1885, 0.6721], ["O", 0.3619, 0.537, 0.9108], ["O", 0.678, 0.4812, 0.6513], ["Zn", 0.7631, 0.9996, 0.8345], ["O", 0.6476, 0.6371, 0.7007], ["O", 0.779, 0.5085, 0.7963], ["O", 0.8359, 0.1691, 0.6004], ["O", 0.4699, 0.2504, 0.7013], ["O", 0.7981, 0.9647, 0.6956], ["O", 0.8838, 0.5302, 0.7039], ["Zn", 0.5027, 0.3385, 0.6246], ["Sc", 0.3453, 0.5199, 0.6724], ["Sc", 0.7507, 0.8097, 0.726], ["O", 0.6695, 0.3305, 0.6006], ["Zn", 0.0069, 0.0546, 0.8928], ["Zn", 0.6381, 0.377, 0.8823], ["O", 0.9425, 0.8244, 0.7041], ["O", 0.5, 0.002, 0.9666], ["O", 0.495, 0.1721, 0.6462], ["Zn", 0.4156, 0.2167, 0.761], ["O", 0.6664, 0.8324, 0.6002], ["O", 0.3297, 0.6638, 0.6003], ["Zn", 0.8184, 0.4957, 0.9452], ["Zn", 0.3332, 0.0046, 0.6252], ["Zn", 0.112, 0.9044, 0.8407], ["O", 0.5058, 0.664, 0.6448], ["O", 0.5637, 0.4027, 0.7531], ["O", 0.5082, 0.5852, 0.7975]]}, "definitions": "The barrier for holes is the channel's valence edge less the insulator's, and that for electrons is the insulator's conduction edge less the channel's. By our own rule, the glass's valence edge passes over one filled level for every 20 anions, which in oxides usually puts it 0.2 to 0.7 eV under the highest, and with nitrogen can put it further. Its conduction edge passes over up to as many empty levels that are spread over fewer than ten atoms.", "run_times": ["r²SCAN and HSE06 on the channel's crystal (8 atoms): 8 s on 16 vCPUs (Intel Xeon).", "melt, quench and vibrations of the glass with PET-MAD, 6 runs (131 atoms): 2,087 to 3,070 s each on 4 vCPUs (AMD EPYC).", "r²SCAN relaxation of the glass in the DFT code, 6 runs (131 atoms): 145 to 1,230 s each on 16 vCPUs (AMD EPYC, Intel Xeon).", "levels of the glass in the DFT code, once with HSE06 and twice with dielectric-dependent PBE0, 6 runs (131 atoms): 496 to 3,375 s each on 16 vCPUs (AMD EPYC, Intel Xeon).", "melt and quench of the insulator on the channel with PET-MAD, 10 runs (307 atoms): 758 to 4,069 s each on 16 vCPUs (AMD EPYC, Intel Xeon).", "r²SCAN relaxation of the stack in the DFT code, 10 runs (403 atoms): 287 to 671 s each on 16 vCPUs (AMD EPYC, Intel Xeon)."]}